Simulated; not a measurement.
{"formula": "ZrBe5", "space_group": "P6/mmm", "property": "surface energy and work function", "of": {"face": "(1 0 -1 1)", "terminations": ["Be, with Be at 0.43 Å and Be at 0.87 Å beneath it as cut", "ZrBe2, with Be at 0.87 Å beneath it as cut"]}, "method": {"name": "r²SCAN on a slab", "program": "dft", "known_error": "In our r²SCAN tests, work functions were 0.2 eV too low on average and up to 0.7 (37 faces of 16 crystals), and five elements' mean surface energies within 21% of measurement; compounds' are untested."}, "notes": ["The surface stress is rough: in our test on one face of a metal, it went from 0.8 to 1.9 N/m with the mesh and the thickness.", "The cut breaks 37.5 Be–Be (2.17 to 2.64 Å), 37.5 Zr–Be (2.64 to 2.86 Å) and 4.2 Zr–Zr (3.46 Å) bonds per nm², for the two new faces together.", "The slab's two sides differ, so its energy and stress are their means, and any pair of numbers is in the order of the terminations.", "The slab is bare and stoichiometric. A learned potential (PET-OMat) chose its cut and starting positions, from which r²SCAN relaxed it, with its middle held. A reconstruction may have been missed, and no other thickness was tried."], "values": {"mean_surface_energy_J_per_m2": 2.75, "work_function_eV": [4.35, 3.9], "mean_tensile_surface_stress_averaged_over_directions_N_per_m": 1.8, "outer_atoms_move_out_from_slab_middle_A": [{"Be": -0.13}, {"Be": -0.07, "Zr": -0.07}]}, "structure": {"cell": {"a": 4.566, "c": 3.456}, "sites": [["Zr", "1a", 0, 0, 0], ["Be", "2c", "1/3", "2/3", 0], ["Be", "3g", 0.5, 0, 0.5]], "relaxed_in": "r²SCAN", "starting_structure": "a calculated one from the Materials Project", "slab": {"atoms": 30, "thickness_A": 13.0, "surface_cell": {"a": 4.57, "b": 5.73, "gamma": 66.5}}}, "ground_state": {"method": "r²SCAN", "program": "dft", "energy_above_hull_meV_per_atom": 0, "magnetic_order": "none"}, "notes_on_the_results": {"notes": ["Another cut of this face gives 2.76 J/m², as the mean of its two sides.", "Another cut of this face gives 2.86 J/m²."]}, "run_times": {"this_property": ["The learned potential PET-OMat, first guess at the structure, which DFT may not use (6 atoms): 8 s on 4 vCPUs (AMD EPYC).", "The learned potential PET-OMat, screening and relaxations of candidate slabs, 3 runs (at most 112 atoms): from 41 s (1 face) to 2.8 min (12 faces) on 16 vCPUs (AMD EPYC), summing to 4.2 min.", "r²SCAN relaxation in a fixed cell, 5 runs (cell with vacuum): from 14 s (30 atoms, 64 k-points, 5 steps) to 2.5 min (60 atoms, 35 k-points, 6 steps) on 16 vCPUs, summing to 5.8 min.", "r²SCAN single point, 6 runs: from 17 s (30 atoms, 144 k-points, cell with vacuum) to 1.8 min (60 atoms, 70 k-points, cell with vacuum) on 16 vCPUs (Intel Xeon), summing to 5.2 min.", "r²SCAN single point, 3 runs (6 atoms): from 17 s (2,736 k-points) to 30 s (3,600 k-points) on 4 vCPUs (Intel Xeon), summing to 76 s.", "Together these used 4.1 vCPU-hours.", "These runs were for 5 cuts of its faces together."]}}